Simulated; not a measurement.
{"material": "Bi(0001) on NbO(110) (niobium monoxide structure)", "family": "metal films on metallic oxides", "design": {"metal": "Bi(0001)", "substrate": "NbO(110)"}, "interface": "Bi(0001) on NbO(110) (niobium monoxide structure)", "metal_structure": "α-arsenic", "model": "A clean film on a clean face, at 0 K. It is strained to a common cell with at least six of its atoms to a layer, and never to a smaller one or a multiple of that, even where the two lattices match, so it usually meets the face at many different sites. The work of adhesion is the work to part them, or twice the metal's surface energy if that is less. The contact angle follows from it by the Young–Dupré equation.", "method": "r²SCAN+rVV10 with PAW at 450 eV, in the DFT code. The learned potential PET-MAD searched for the face's reconstruction and the film's placing, and DFT relaxed the lowest that it found, with the ceramic's lower half held and the film's outer layers rigid. There is no dipole correction. Each material's crystal and surface energy, and an insulator's band edges, were calculated once beforehand, and aren't among this design's timed runs.", "check_against_measurements": {"summary": "No measurement of wetting was found for these crystals, so the values are unchecked. On insulating oxides and halides, the same method's changes were 0.73 J/m² off, against 0.84 for predicting none.", "properties": {}}, "warnings": ["There is no spin–orbit coupling, which weakens the bonds of metallic bismuth, and lowers the conduction edge of a compound of lead or bismuth."], "caution": "Some of these results are doubtful; see the notes after them.", "work_of_adhesion_J_per_m2": 0.62, "work_to_part_J_per_m2": 1.6, "work_to_part_before_sides_relax_J_per_m2": 2.36, "work_to_part_by_PET_MAD_J_per_m2": 1.19, "given_back_as_sides_relax_J_per_m2": {"film": 0.63, "ceramic": 0.13}, "contact_angle_degrees": 0, "metal_surface_energy_J_per_m2": 0.31, "ceramic_surface_energy_mean_of_both_faces_J_per_m2": 2.82, "first_layer_above_highest_ceramic_atom_angstrom": 1.75, "first_layer_to_nearest_ceramic_atom": {"Bi–Nb": {"least_angstrom": 2.99, "mean_angstrom": 3.06, "film_atoms": 6, "film_atoms_near_the_least": 6, "near_means_within_angstrom": 0.35}, "Bi–O": {"least_angstrom": 2.58, "mean_angstrom": 2.93, "film_atoms": 6, "film_atoms_near_the_least": 4, "near_means_within_angstrom": 0.35}}, "in_the_top_angstrom_of_a_cell_of_the_bare_face": "1 Nb and 1 O", "area_angstrom2": 100.2, "film_principal_strains": [0.0135, -0.069], "angle_as_laid_between_film_shortest_in_plane_bond_and_face_shortest_repeat_degrees": 0.0, "k_mesh": [6, 1, 1], "crystals": ["NbO is indexed in Pm-3m, with a = 4.208 Å, as DFT relaxed it. It started from the Crystallography Open Database's entry 1010410, which PET-MAD relaxed first.", "Bi is indexed in R-3m, with a = 4.521 Å, c = 12.034 Å, as DFT relaxed it. It started from the Crystallography Open Database's entry 9009658, which PET-MAD relaxed first."], "structure_relaxed_by_PET_MAD": {"cell_angstrom": [[0.0, 4.208, 0.0], [-23.807, 0.0, 0.0], [0.0, 0.0, 30.822]], "elements": ["Nb", "Nb", "Nb", "Nb", "Nb", "Nb", "Nb", "Nb", "O", "O", "O", "O", "O", "O", "O", "O", "Nb", "Nb", "Nb", "Nb", "O", "O", "O", "O", "Nb", "Nb", "Nb", "Nb", "Nb", "Nb", "Nb", "Nb", "O", "O", "O", "O", "O", "O", "O", "O", "Nb", "Nb", "Nb", "Nb", "O", "O", "O", "O", "Nb", "Nb", "Nb", "Nb", "Nb", "Nb", "Nb", "Nb", "O", "O", "O", "O", "O", "O", "O", "O", "Nb", "Nb", "Nb", "Nb", "O", "O", "O", "O", "Bi", "Bi", "Bi", "Bi", "Bi", "Bi", "Bi", "Bi", "Bi", "Bi", "Bi", "Bi", "Bi", "Bi", "Bi", "Bi", "Bi", "Bi", "Bi", "Bi", "Bi", "Bi", "Bi", "Bi", "Bi", "Bi", "Bi", "Bi", "Bi", "Bi", "Bi", "Bi", "Bi", "Bi", "Bi", "Bi"], "positions_angstrom": [[-4.476, 2.104, 5.609], [-10.428, 2.104, 5.609], [-16.38, 2.104, 5.609], [-22.331, 2.104, 5.609], [-1.476, 2.105, 5.612], [-7.428, 2.105, 5.612], [-13.38, 2.105, 5.612], [-19.331, 2.105, 5.612], [-1.502, 4.208, 5.503], [-7.453, 4.208, 5.503], [-13.405, 4.208, 5.503], [-19.357, 4.208, 5.503], [-4.45, 4.208, 5.5], [-10.401, 4.208, 5.5], [-16.353, 4.208, 5.5], [-22.305, 4.208, 5.5], [-2.976, 4.207, 6.93], [-8.928, 4.207, 6.93], [-14.88, 4.207, 6.93], [-20.832, 4.207, 6.93], [-23.806, 2.103, 7.029], [-5.951, 2.103, 7.029], [-11.902, 2.103, 7.029], [-17.854, 2.103, 7.029], [-1.488, 2.104, 8.488], [-7.44, 2.104, 8.488], [-13.391, 2.104, 8.488], [-19.343, 2.104, 8.488], [-4.464, 2.104, 8.488], [-10.416, 2.104, 8.488], [-16.367, 2.104, 8.488], [-22.319, 2.104, 8.488], [-4.464, 0.0, 8.488], [-10.416, 0.0, 8.488], [-16.367, 0.0, 8.488], [-22.319, 0.0, 8.488], [-1.488, 0.0, 8.488], [-7.44, 0.0, 8.488], [-13.391, 0.0, 8.488], [-19.343, 0.0, 8.488], [-0.028, -0.016, 9.98], [-5.932, 0.004, 9.991], [-11.931, 0.006, 9.98], [-17.836, -0.014, 9.992], [-2.967, 2.099, 9.977], [-8.91, 2.115, 9.957], [-14.87, 2.106, 9.977], [-20.813, 2.093, 9.958], [-4.448, 2.108, 11.536], [-10.379, 2.133, 11.505], [-16.352, 2.103, 11.535], [-22.283, 2.079, 11.507], [-1.557, 2.095, 11.599], [-7.499, 2.134, 11.595], [-13.461, 2.117, 11.598], [-19.403, 2.074, 11.596], [-1.506, -0.012, 11.485], [-7.387, 0.03, 11.498], [-13.408, 0.016, 11.483], [-19.29, -0.028, 11.501], [-4.435, 0.002, 11.506], [-10.444, 0.03, 11.462], [-16.337, -0.001, 11.505], [-22.347, -0.028, 11.464], [-2.968, 4.194, 13.051], [-8.979, 4.244, 12.829], [-14.869, 4.213, 13.048], [-20.882, 4.16, 12.83], [0.052, 2.048, 12.694], [-5.943, 2.148, 12.754], [-11.851, 2.156, 12.692], [-17.847, 2.065, 12.754], [-32.328, 6.388, 14.874], [-29.266, 4.566, 14.72], [-25.275, 6.248, 14.754], [-20.418, 2.031, 14.882], [-17.353, 3.854, 14.727], [-37.175, 2.181, 14.747], [-34.532, 4.319, 15.298], [-29.67, 6.645, 16.878], [-26.837, 3.947, 16.506], [-22.624, 4.097, 15.299], [-17.737, 1.778, 16.886], [-38.73, 4.49, 16.51], [-36.141, 5.326, 19.698], [-32.173, 3.222, 19.698], [-28.205, 5.326, 19.698], [-24.238, 3.222, 19.698], [-20.27, 5.326, 19.698], [-16.302, 3.222, 19.698], [-33.496, 5.326, 21.311], [-29.528, 3.222, 21.311], [-25.56, 5.326, 21.311], [-21.592, 3.222, 21.311], [-17.624, 5.326, 21.311], [-37.463, 3.222, 21.311], [-34.818, 3.222, 23.71], [-30.85, 5.326, 23.71], [-26.883, 3.222, 23.71], [-22.915, 5.326, 23.71], [-18.947, 3.222, 23.71], [-38.786, 5.326, 23.71], [-36.141, 5.326, 25.322], [-32.173, 3.222, 25.322], [-28.205, 5.326, 25.322], [-24.238, 3.222, 25.322], [-20.27, 5.326, 25.322], [-16.302, 3.222, 25.322]]}, "structure_relaxed_by_DFT": {"cell_angstrom": [[0.0, 4.208, 0.0], [-23.807, 0.0, 0.0], [0.0, 0.0, 30.822]], "elements": ["Nb", "Nb", "Nb", "Nb", "Nb", "Nb", "Nb", "Nb", "O", "O", "O", "O", "O", "O", "O", "O", "Nb", "Nb", "Nb", "Nb", "O", "O", "O", "O", "Nb", "Nb", "Nb", "Nb", "Nb", "Nb", "Nb", "Nb", "O", "O", "O", "O", "O", "O", "O", "O", "Nb", "Nb", "Nb", "Nb", "O", "O", "O", "O", "Nb", "Nb", "Nb", "Nb", "Nb", "Nb", "Nb", "Nb", "O", "O", "O", "O", "O", "O", "O", "O", "Nb", "Nb", "Nb", "Nb", "O", "O", "O", "O", "Bi", "Bi", "Bi", "Bi", "Bi", "Bi", "Bi", "Bi", "Bi", "Bi", "Bi", "Bi", "Bi", "Bi", "Bi", "Bi", "Bi", "Bi", "Bi", "Bi", "Bi", "Bi", "Bi", "Bi", "Bi", "Bi", "Bi", "Bi", "Bi", "Bi", "Bi", "Bi", "Bi", "Bi", "Bi", "Bi"], "positions_angstrom": [[-4.476, 2.104, 5.609], [-10.428, 2.104, 5.609], [-16.38, 2.104, 5.609], [-22.331, 2.104, 5.609], [-1.476, 2.105, 5.612], [-7.428, 2.105, 5.612], [-13.38, 2.105, 5.612], [-19.331, 2.105, 5.612], [-1.502, 4.208, 5.503], [-7.453, 4.208, 5.503], [-13.405, 4.208, 5.503], [-19.357, 4.208, 5.503], [-4.45, 4.208, 5.5], [-10.401, 4.208, 5.5], [-16.353, 4.208, 5.5], [-22.305, 4.208, 5.5], [-2.976, 4.207, 6.93], [-8.928, 4.207, 6.93], [-14.88, 4.207, 6.93], [-20.832, 4.207, 6.93], [-23.806, 2.103, 7.029], [-5.951, 2.103, 7.029], [-11.902, 2.103, 7.029], [-17.854, 2.103, 7.029], [-1.488, 2.104, 8.488], [-7.44, 2.104, 8.488], [-13.391, 2.104, 8.488], [-19.343, 2.104, 8.488], [-4.464, 2.104, 8.488], [-10.416, 2.104, 8.488], [-16.367, 2.104, 8.488], [-22.319, 2.104, 8.488], [-4.464, 0.0, 8.488], [-10.416, 0.0, 8.488], [-16.367, 0.0, 8.488], [-22.319, 0.0, 8.488], [-1.488, 0.0, 8.488], [-7.44, 0.0, 8.488], [-13.391, 0.0, 8.488], [-19.343, 0.0, 8.488], [-0.032, -0.003, 9.961], [-5.931, -0.0, 9.978], [-11.934, 0.004, 9.959], [-17.835, 0.001, 9.977], [-2.972, 2.101, 9.973], [-8.919, 2.11, 9.94], [-14.875, 2.108, 9.972], [-20.823, 2.098, 9.94], [-4.478, 2.104, 11.504], [-10.408, 2.113, 11.478], [-16.381, 2.103, 11.501], [-22.312, 2.094, 11.479], [-1.584, 2.095, 11.592], [-7.499, 2.117, 11.545], [-13.487, 2.114, 11.589], [-19.403, 2.091, 11.545], [-1.511, -0.01, 11.451], [-7.442, 0.011, 11.463], [-13.413, 0.011, 11.448], [-19.345, -0.012, 11.463], [-4.481, -0.0, 11.486], [-10.447, 0.008, 11.433], [-16.383, -0.001, 11.485], [-22.35, -0.009, 11.435], [-3.0, 4.194, 12.99], [-8.992, 4.224, 12.833], [-14.901, 4.223, 12.986], [-20.895, 4.193, 12.835], [0.034, 2.094, 12.681], [-5.98, 2.112, 12.75], [-11.869, 2.118, 12.679], [-17.882, 2.093, 12.748], [-32.494, 6.345, 14.949], [-29.522, 4.273, 14.548], [-25.338, 6.261, 14.731], [-20.571, 2.071, 14.959], [-17.603, 4.132, 14.54], [-37.247, 2.162, 14.723], [-34.673, 4.248, 15.365], [-29.914, 6.372, 16.715], [-26.978, 4.127, 16.296], [-22.748, 4.174, 15.37], [-17.962, 2.034, 16.716], [-38.88, 4.315, 16.31], [-36.121, 5.325, 19.485], [-32.153, 3.22, 19.485], [-28.185, 5.325, 19.485], [-24.218, 3.22, 19.485], [-20.25, 5.325, 19.485], [-16.282, 3.22, 19.485], [-33.476, 5.325, 21.098], [-29.508, 3.22, 21.098], [-25.54, 5.325, 21.098], [-21.572, 3.22, 21.098], [-17.604, 5.325, 21.098], [-37.444, 3.22, 21.098], [-34.798, 3.22, 23.496], [-30.831, 5.325, 23.496], [-26.863, 3.22, 23.496], [-22.895, 5.325, 23.496], [-18.927, 3.22, 23.496], [-38.766, 5.325, 23.496], [-36.121, 5.325, 25.109], [-32.153, 3.22, 25.109], [-28.185, 5.325, 25.109], [-24.218, 3.22, 25.109], [-20.25, 5.325, 25.109], [-16.282, 3.22, 25.109]]}, "work_of_adhesion_is_capped": "The calculated work to part is larger than the metal's own work of cohesion, so the work of adhesion is the latter. The work to part is the interface's, and a margin of under about 0.1 J/m² doesn't settle which would break first.", "notes_on_the_results": {"known_limit": "The work to part is the strained film's, while the metal's surface energy is the unstrained one. The contact angle, the cap on the work of adhesion and any interface energy therefore mix the two, and may be biased where the strain changes the film's area by over 5%, as it does in this cell. The size of that bias wasn't calculated. There is no Hubbard U, and no spin unless the metal is a magnet, so the oxide's metal ions at the cut face may be poorly described. ", "warnings": ["The first layer's atoms have moved sideways against one another by 1.2 Å in rms, so that layer has turned or rearranged under the rest of the film, and the results are for that structure. In PET-MAD this placing takes 1.19 J/m² to part, against a median of 1.19 for all 16.", "The ceramic's top, from which the height is taken, is at its highest Nb, and 0.20 Å above the bare face's. Of the atoms in its outer 1 Å, 2 of 4 Nb have risen by 0.20 Å. The rest have kept their heights within 0.1 Å.", "In every placing that PET-MAD tried, some atom left its layer, so this interface is not abrupt."]}, "run_times": ["search of a film's placings with PET-MAD (108 atoms): 164 s on 16 vCPUs (AMD EPYC).", "r²SCAN+rVV10 relaxation of a slab, 5 runs (36 to 108 atoms): 40 to 667 s each on 16 vCPUs (AMD EPYC, Intel Xeon)."]}